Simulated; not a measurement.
{"material": "amorphous Si₅₅Ca₃₇Ti₈ oxide", "family": "silicate glasses and oxynitrides", "design": {"base": "Si", "second": "Ca", "second_percent": 37, "third": "Ti", "third_percent": 8, "fourth": null, "fourth_percent": 0, "nitrogen": 0}, "nominal_atomic_percent": {"Ca": 14.07, "O": 61.98, "Si": 20.91, "Ti": 3.04}, "method": "One cell of this glass, which learned potentials quenched from the melt and DFT then relaxed. One cell's values scatter about the glass's. Springs kept the hot anions from pairing. So fast a quench leaves more disorder than a real glass has, and the composition may really crystallise or unmix. VASP then calculated the cells in r²SCAN+rVV10 at one k-point, without spin. A cell counts as relaxed if no force is over 0.15 eV/Å. A learned potential proposes how the ions follow a strain or a field, and directions in which it slides are pinned. That can leave one cell's modulus a fifth too high. The moduli are Voigt's averages, an upper bound. Neighbours are counted within 1.32 times the cation's usual distance to its three nearest anions, and their means are over the cations. The mean bond length averages each kind of bond's median. The formation energy is from the elements' crystals and molecules, whose runs had their own cutoff and k-meshes, with no correction. The electrons' responses are plain r²SCAN's. The spectrum is of independent electrons on a finer mesh, with the empty bands raised by HSE06's shift. Tauc's line is fitted where α is 30,000 to 100,000 per cm, and no gap is given where it ends well below the cells' lowest transitions. The index is at 633 nm, from ε∞ in a finite field, with that spectrum's dispersion.", "check_against_measurements": {"summary": "Against measurements on dense films and bulk glasses of oxides and oxynitrides, this method's mean error, and its root-mean-square error in a change, were: density 1% low and 5% (45 cases); Young's modulus 18% low and 21% (29 cases); index 1% high and 3% (34 cases); dielectric constant κ 3% low and 37% (76 cases); Tauc gap 13% low and 23% (31 cases, and 1 with no value). Over amorphous materials of all sorts, they were 1% high and 2% for 50 bond lengths, and 1% high and 13% for 53 coordination numbers. No formation energy or thermal conductivity was compared.", "properties": {"density": {"bar": "met", "least_change_taken_as_resolved": "12%"}, "Young's modulus": {"bar": "missed, with an error in a change of 21% (23% among films), against a bar of 11% and 64% for predicting no change", "least_change_taken_as_resolved": "26%"}, "refractive index": {"bar": "missed, with an error in a change of 4.1% among films, against a bar of 3.5% and 19% for predicting no change", "least_change_taken_as_resolved": "7%"}, "dielectric constant κ": {"bar": "missed, with an error in a change of 37% (45% among films), against a bar of 15% and 90% for predicting no change", "least_change_taken_as_resolved": "57%"}, "Tauc gap": {"bar": "missed, with an error in a change of 23%, against a bar of 9% and 39% for predicting no change", "least_change_taken_as_resolved": "26%"}, "mean bond length": {"bar": "missed, with an error in a change of 2.7% among films, against a bar of 2% and 22% for predicting no change", "least_change_taken_as_resolved": "4%"}, "mean coordination number": {"bar": "missed, with an error in a change of 13% (15% among films), against a bar of 10% and 69% for predicting no change", "least_change_taken_as_resolved": "17%"}}}, "atoms_in_the_cell": {"Ca": 14, "O": 62, "Si": 21, "Ti": 3}, "density_g_per_cm3": 2.765, "youngs_modulus_gpa": 74.745, "mean_coordination": 4.868, "mean_bond_length_angstrom": 1.997, "formation_energy_ev_per_atom": -3.162, "static_dielectric_constant": 8.133, "refractive_index": 1.647, "tauc_gap_ev": 5.059, "bulk_modulus_gpa": 56.744, "shear_modulus_gpa": 29.187, "electronic_dielectric_constant": 2.661, "hse06_gap_between_levels_at_gamma_ev": 4.859, "failures": [], "structure_from_the_learned_potential": {"cubic_cell_side_angstrom": 11.186, "positions_angstrom": {"Ca": [[4.155, 8.852, 9.351], [8.911, 6.263, 3.443], [4.725, 4.487, 2.665], [8.693, 7.785, 9.642], [0.206, 0.514, 4.375], [5.869, 1.027, 6.449], [7.193, 3.573, 8.411], [3.35, 5.679, 10.713], [9.163, 9.833, 2.142], [2.005, 4.485, 5.012], [6.937, 10.819, 10.743], [0.57, 7.395, 3.656], [0.494, 7.284, 7.357], [10.856, 2.439, 7.215]], "O": [[0.099, 9.54, 7.757], [3.868, 1.69, 5.375], [5.936, 1.775, 8.905], [10.273, 7.123, 1.884], [1.299, 6.364, 0.612], [3.621, 5.014, 8.338], [4.273, 7.481, 7.267], [3.123, 3.174, 3.36], [7.333, 6.675, 0.179], [0.317, 2.916, 5.013], [5.035, 6.729, 9.605], [1.671, 3.708, 9.471], [1.256, 9.576, 3.876], [4.829, 10.873, 10.019], [4.616, 5.385, 4.867], [1.154, 5.115, 7.173], [7.684, 8.179, 6.419], [1.525, 0.605, 6.405], [7.771, 10.784, 6.589], [7.192, 0.75, 4.454], [5.586, 8.465, 1.048], [6.983, 10.929, 1.898], [9.41, 10.461, 4.271], [10.814, 7.827, 10.61], [5.097, 1.401, 3.061], [2.038, 7.158, 9.236], [7.297, 9.388, 8.806], [5.422, 4.787, 0.59], [10.049, 7.267, 5.276], [2.574, 0.548, 3.396], [7.769, 4.256, 10.491], [3.599, 9.433, 2.58], [6.023, 5.436, 7.455], [3.822, 0.834, 7.776], [3.406, 1.932, 10.101], [9.435, 6.746, 7.782], [2.874, 9.389, 7.343], [6.597, 4.139, 3.823], [10.101, 5.331, 10.926], [1.077, 1.167, 8.885], [4.73, 8.07, 4.982], [9.528, 1.318, 5.856], [7.453, 2.205, 2.256], [7.878, 4.776, 1.785], [11.113, 2.435, 2.546], [0.232, 5.046, 3.541], [7.644, 7.862, 2.637], [5.496, 9.742, 6.911], [6.599, 3.184, 6.288], [3.62, 10.16, 5.153], [3.227, 7.987, 0.381], [9.777, 2.757, 0.273], [9.185, 3.732, 3.737], [10.375, 0.305, 1.255], [2.396, 6.738, 4.738], [1.905, 9.788, 9.855], [1.099, 2.016, 0.256], [7.968, 5.758, 5.607], [2.485, 3.016, 7.036], [8.058, 9.05, 0.284], [4.144, 6.851, 2.7], [9.54, 3.455, 8.879]], "Si": [[4.133, 8.211, 1.699], [6.661, 0.909, 2.898], [1.778, 2.106, 9.991], [9.435, 3.933, 10.403], [7.094, 9.436, 7.227], [3.956, 6.817, 4.398], [10.86, 1.789, 1.05], [7.809, 3.603, 2.921], [8.577, 0.194, 5.265], [6.972, 5.117, 0.443], [10.839, 3.567, 3.696], [2.199, 4.301, 8.036], [3.645, 1.722, 3.723], [10.887, 6.555, 0.513], [4.533, 1.07, 9.288], [2.841, 1.474, 6.642], [7.154, 8.026, 1.149], [4.773, 6.22, 8.12], [8.828, 6.999, 6.322], [4.134, 8.971, 6.288], [2.752, 10.122, 3.787]], "Ti": [[1.519, 8.124, 10.561], [1.476, 10.449, 8.108], [6.366, 4.794, 5.661]]}}, "structure_relaxed_by_dft": {"cubic_cell_side_angstrom": 11.115, "positions_angstrom": {"Ca": [[4.141, 8.82, 9.295], [8.836, 6.2, 3.444], [4.7, 4.443, 2.629], [8.688, 7.782, 9.56], [0.174, 0.511, 4.319], [5.782, 0.998, 6.401], [7.213, 3.518, 8.288], [3.315, 5.64, 10.674], [9.14, 9.697, 2.167], [2.016, 4.489, 5.001], [6.906, 10.748, 10.701], [0.581, 7.342, 3.585], [0.584, 7.311, 7.246], [10.817, 2.396, 7.16]], "O": [[0.014, 9.511, 7.765], [3.795, 1.7, 5.338], [5.907, 1.767, 8.796], [10.165, 7.103, 1.882], [1.299, 6.341, 0.669], [3.598, 4.968, 8.313], [4.209, 7.404, 7.2], [3.062, 3.19, 3.316], [7.305, 6.622, 0.125], [0.36, 2.895, 4.989], [4.991, 6.706, 9.561], [1.616, 3.719, 9.453], [1.223, 9.511, 3.803], [4.798, 10.834, 9.995], [4.573, 5.341, 4.826], [1.148, 5.127, 7.121], [7.624, 8.11, 6.414], [1.465, 0.592, 6.364], [7.699, 10.72, 6.582], [7.11, 0.737, 4.447], [5.559, 8.43, 0.972], [6.918, 10.82, 1.909], [9.331, 10.374, 4.274], [10.748, 7.778, 10.558], [5.043, 1.425, 3.034], [2.028, 7.113, 9.182], [7.212, 9.325, 8.794], [5.41, 4.731, 0.57], [9.991, 7.256, 5.21], [2.52, 0.56, 3.355], [7.742, 4.192, 10.376], [3.605, 9.407, 2.547], [5.996, 5.392, 7.418], [3.759, 0.801, 7.739], [3.404, 1.988, 10.034], [9.457, 6.734, 7.738], [2.758, 9.278, 7.262], [6.591, 4.187, 3.762], [10.072, 5.258, 10.879], [1.075, 1.172, 8.847], [4.752, 8.033, 4.943], [9.444, 1.338, 5.819], [7.414, 2.173, 2.248], [7.899, 4.716, 1.718], [11.036, 2.397, 2.542], [0.262, 5.021, 3.499], [7.527, 7.742, 2.622], [5.415, 9.673, 6.913], [6.519, 3.146, 6.197], [3.573, 10.094, 5.117], [3.201, 7.957, 0.361], [9.719, 2.672, 0.25], [9.146, 3.704, 3.731], [10.337, 0.241, 1.29], [2.396, 6.753, 4.715], [1.912, 9.755, 9.801], [1.125, 1.975, 0.296], [7.961, 5.69, 5.62], [2.424, 2.995, 7.034], [8.055, 8.986, 0.3], [4.14, 6.821, 2.658], [9.535, 3.414, 8.795]], "Si": [[4.124, 8.182, 1.661], [6.599, 0.891, 2.886], [1.771, 2.116, 9.952], [9.41, 3.873, 10.325], [7.02, 9.369, 7.212], [3.957, 6.794, 4.355], [10.804, 1.73, 1.058], [7.79, 3.578, 2.884], [8.498, 0.194, 5.254], [6.96, 5.063, 0.4], [10.797, 3.543, 3.678], [2.155, 4.3, 8.013], [3.583, 1.738, 3.685], [10.814, 6.509, 0.534], [4.507, 1.085, 9.231], [2.78, 1.463, 6.611], [7.115, 7.954, 1.113], [4.742, 6.173, 8.081], [8.806, 6.964, 6.294], [4.075, 8.894, 6.246], [2.718, 10.066, 3.742]], "Ti": [[1.505, 8.099, 10.495], [1.426, 10.39, 8.069], [6.327, 4.772, 5.612]]}}, "run_times": ["melt and quench on the learned potential PET-MAD-S 1.6 (with VASP's single points, to correct its pressure), 6 runs (97 to 100 atoms): 8,106 to 11,166 s each on 4 vCPUs (AMD EPYC).", "r²SCAN+rVV10 relaxation in VASP, 6 runs (97 to 100 atoms): 982 to 2,133 s each on 16 vCPUs (AMD EPYC, Intel Xeon).", "r²SCAN response to a field in VASP, 4 runs (100 atoms): 1,685 to 3,019 s each on 16 vCPUs (AMD EPYC).", "r²SCAN response to a field in VASP (again, by damped steps, as the Born charges had missed their sum rule) (100 atoms): 2,146 s on 16 vCPUs (AMD EPYC).", "r²SCAN+rVV10 force constants in VASP, 4 runs (100 atoms): 507 to 1,466 s each on 16 vCPUs (AMD EPYC, Intel Xeon).", "r²SCAN+rVV10 elastic constants in VASP, 5 runs (100 atoms): 926 to 2,745 s each on 16 vCPUs (AMD EPYC, Intel Xeon).", "HSE06 levels in VASP, 4 runs (100 atoms): 237 to 307 s each on 16 vCPUs (AMD EPYC).", "r²SCAN optical spectrum in VASP, 4 runs (100 atoms): 692 to 1,060 s each on 16 vCPUs (AMD EPYC).", "r²SCAN+rVV10 elastic constants in VASP, with no result: 1,013 s on 16 vCPUs (AMD EPYC)."]}